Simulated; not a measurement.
{"series": "Ions by the loss of Me from SiHₙMeCl, in the gas", "what_changes": "the number of H ligands, n", "about": "These values are gathered from the members' own records, and the series may have further members that aren't given here. A pair of members is compared in the methods that have both. The methods disagree on it if two put it in opposite orders, each by more than any stated margin, and it's otherwise too close to tell if one is within that margin. Signs are counted likewise. A percentage is null where the mean size is within the margin. Agreement between methods doesn't show that they're right.", "quantities": [{"quantity": "the threshold at 0 K of dissociative attachment, with the electron on what is lost, in eV", "methods_and_checks": ["A threshold is the least energy that an electron has to bring for the parts at rest, with no barrier or resonance calculated, and a negative one means that the step gives out energy. Single points in PySCF, in a triple-zeta basis with diffuse functions (quadruple zeta for CCSD(T)), on ωB97X-D3(BJ) structures, with a shared spin–orbit shift and, unless the value is vertical, zero-point energy. A member may never have been made. Each ion has the lowest form that any start reached. Other isomers weren't searched for, and may lie lower. Thresholds of attachment aren't checked against measurements."], "members": [{"member": "e⁻ + SiMeCl → SiCl + CH3⁻", "ωB97M-V": 3.15, "PBE0-D3(BJ)": 3.11, "r²SCAN-D4": 3.02, "B2GP-PLYP-D3(BJ)": 3.09, "CCSD(T)": 3.05}, {"member": "e⁻ + SiHMeCl → SiHCl + CH3⁻", "ωB97M-V": 2.29, "PBE0-D3(BJ)": 2.68, "r²SCAN-D4": 2.72, "B2GP-PLYP-D3(BJ)": 2.51, "CCSD(T)": 2.36}, {"member": "e⁻ + SiH2MeCl → SiH2Cl + CH3⁻", "ωB97M-V": 3.89, "PBE0-D3(BJ)": 3.82, "r²SCAN-D4": 3.7, "B2GP-PLYP-D3(BJ)": 3.85, "CCSD(T)": 3.82}], "agreement": {"margin": 0.05, "all methods": {"on_each_member's_sign": {"agree": 3, "disagree": 0}, "on_each_pair's_order": {"agree": 3, "disagree": 0}}, "PBE0-D3(BJ) against ωB97M-V": {"on_each_member's_sign": {"agree": 3, "disagree": 0}, "on_each_pair's_order": {"agree": 3, "disagree": 0}, "mean_difference": 0.0933, "mean_absolute_difference_as_percent_of_the_mean_size": 5.4, "mean_absolute_difference_in_changes_between_members_as_percent_of_their_mean_size": 28.8}, "r²SCAN-D4 against ωB97M-V": {"on_each_member's_sign": {"agree": 3, "disagree": 0}, "on_each_pair's_order": {"agree": 3, "disagree": 0}, "mean_difference": 0.0367, "mean_absolute_difference_as_percent_of_the_mean_size": 8.0, "mean_absolute_difference_in_changes_between_members_as_percent_of_their_mean_size": 38.8}, "B2GP-PLYP-D3(BJ) against ωB97M-V": {"on_each_member's_sign": {"agree": 3, "disagree": 0}, "on_each_pair's_order": {"agree": 3, "disagree": 0}, "mean_difference": 0.04, "mean_absolute_difference_as_percent_of_the_mean_size": 3.4, "mean_absolute_difference_in_changes_between_members_as_percent_of_their_mean_size": 17.5}, "CCSD(T) against ωB97M-V": {"on_each_member's_sign": {"agree": 3, "disagree": 0}, "on_each_pair's_order": {"agree": 3, "disagree": 0}, "mean_difference": -0.0333, "mean_absolute_difference_as_percent_of_the_mean_size": 2.6, "mean_absolute_difference_in_changes_between_members_as_percent_of_their_mean_size": 10.6}}}, {"quantity": "the threshold at 0 K of dissociative ionisation, in eV", "methods_and_checks": ["A threshold is the least energy that an electron has to bring for the parts at rest, with no barrier or resonance calculated, and a negative one means that the step gives out energy. Single points in PySCF, in a triple-zeta basis with diffuse functions (quadruple zeta for CCSD(T)), on ωB97X-D3(BJ) structures, with a shared spin–orbit shift and, unless the value is vertical, zero-point energy. A member may never have been made. Each ion has the lowest form that any start reached. Other isomers weren't searched for, and may lie lower. The check that follows covers only the members that are marked as within it. On 16 measured thresholds of dissociative ionisation (of halomethanes, three hydrides and three carbonyls), ωB97M-V is off by a mean of 0.25 eV (2.1%), which passes the limit of 3% that was set beforehand, as do its trends."], "members": [{"member": "e⁻ + SiMeCl → SiCl⁺ + CH3 + 2 e⁻", "ωB97M-V": 10.32, "PBE0-D3(BJ)": 10.49, "r²SCAN-D4": 10.37, "B2GP-PLYP-D3(BJ)": 10.32, "CCSD(T)": 10.41}, {"member": "e⁻ + SiHMeCl → SiHCl⁺ + CH3 + 2 e⁻", "ωB97M-V": 11.48, "PBE0-D3(BJ)": 11.6, "r²SCAN-D4": 11.48, "B2GP-PLYP-D3(BJ)": 11.48, "CCSD(T)": 11.58}, {"member": "e⁻ + SiH2MeCl → SiH2Cl⁺ + CH3 + 2 e⁻", "ωB97M-V": 11.69, "PBE0-D3(BJ)": 11.72, "r²SCAN-D4": 11.61, "B2GP-PLYP-D3(BJ)": 11.62, "CCSD(T)": 11.72}], "agreement": {"margin": 0.05, "all methods": {"on_each_member's_sign": {"agree": 3, "disagree": 0}, "on_each_pair's_order": {"agree": 3, "disagree": 0}}, "PBE0-D3(BJ) against ωB97M-V": {"on_each_member's_sign": {"agree": 3, "disagree": 0}, "on_each_pair's_order": {"agree": 3, "disagree": 0}, "mean_difference": 0.107, "mean_absolute_difference_as_percent_of_the_mean_size": 1.0, "mean_absolute_difference_in_changes_between_members_as_percent_of_their_mean_size": 10.2}, "r²SCAN-D4 against ωB97M-V": {"on_each_member's_sign": {"agree": 3, "disagree": 0}, "on_each_pair's_order": {"agree": 3, "disagree": 0}, "mean_difference": -0.01, "mean_absolute_difference_as_percent_of_the_mean_size": 0.4, "mean_absolute_difference_in_changes_between_members_as_percent_of_their_mean_size": 9.5}, "B2GP-PLYP-D3(BJ) against ωB97M-V": {"on_each_member's_sign": {"agree": 3, "disagree": 0}, "on_each_pair's_order": {"agree": 3, "disagree": 0}, "mean_difference": -0.0233, "mean_absolute_difference_as_percent_of_the_mean_size": 0.2, "mean_absolute_difference_in_changes_between_members_as_percent_of_their_mean_size": 5.1}, "CCSD(T) against ωB97M-V": {"on_each_member's_sign": {"agree": 3, "disagree": 0}, "on_each_pair's_order": {"agree": 3, "disagree": 0}, "mean_difference": 0.0733, "mean_absolute_difference_as_percent_of_the_mean_size": 0.7, "mean_absolute_difference_in_changes_between_members_as_percent_of_their_mean_size": 5.1}}}, {"quantity": "the threshold at 0 K of dissociative attachment, with the electron on what remains, in eV", "methods_and_checks": ["A threshold is the least energy that an electron has to bring for the parts at rest, with no barrier or resonance calculated, and a negative one means that the step gives out energy. Single points in PySCF, in a triple-zeta basis with diffuse functions (quadruple zeta for CCSD(T)), on ωB97X-D3(BJ) structures, with a shared spin–orbit shift and, unless the value is vertical, zero-point energy. A member may never have been made. Each ion has the lowest form that any start reached. Other isomers weren't searched for, and may lie lower. Thresholds of attachment aren't checked against measurements."], "members": [{"member": "e⁻ + SiMeCl → SiCl⁻ + CH3", "ωB97M-V": 2.09, "PBE0-D3(BJ)": 1.74, "r²SCAN-D4": 1.52, "B2GP-PLYP-D3(BJ)": 1.88, "CCSD(T)": 1.88}, {"member": "e⁻ + SiHMeCl → SiHCl⁻ + CH3", "ωB97M-V": 1.3, "PBE0-D3(BJ)": 1.32, "r²SCAN-D4": 1.22, "B2GP-PLYP-D3(BJ)": 1.35, "CCSD(T)": 1.28}, {"member": "e⁻ + SiH2MeCl → SiH2Cl⁻ + CH3", "ωB97M-V": 2.01, "PBE0-D3(BJ)": 1.99, "r²SCAN-D4": 1.88, "B2GP-PLYP-D3(BJ)": 2.06, "CCSD(T)": 2.02}], "agreement": {"margin": 0.05, "all methods": {"on_each_member's_sign": {"agree": 3, "disagree": 0}, "on_each_pair's_order": {"agree": 2, "disagree": 1}}, "PBE0-D3(BJ) against ωB97M-V": {"on_each_member's_sign": {"agree": 3, "disagree": 0}, "on_each_pair's_order": {"agree": 2, "disagree": 1}, "mean_difference": -0.117, "mean_absolute_difference_as_percent_of_the_mean_size": 7.2, "mean_absolute_difference_in_changes_between_members_as_percent_of_their_mean_size": 46.8}, "r²SCAN-D4 against ωB97M-V": {"on_each_member's_sign": {"agree": 3, "disagree": 0}, "on_each_pair's_order": {"agree": 2, "disagree": 1}, "mean_difference": -0.26, "mean_absolute_difference_as_percent_of_the_mean_size": 14.4, "mean_absolute_difference_in_changes_between_members_as_percent_of_their_mean_size": 62.0}, "B2GP-PLYP-D3(BJ) against ωB97M-V": {"on_each_member's_sign": {"agree": 3, "disagree": 0}, "on_each_pair's_order": {"agree": 2, "disagree": 1}, "mean_difference": -0.0367, "mean_absolute_difference_as_percent_of_the_mean_size": 5.7, "mean_absolute_difference_in_changes_between_members_as_percent_of_their_mean_size": 32.9}, "CCSD(T) against ωB97M-V": {"on_each_member's_sign": {"agree": 3, "disagree": 0}, "on_each_pair's_order": {"agree": 2, "disagree": 1}, "mean_difference": -0.0733, "mean_absolute_difference_as_percent_of_the_mean_size": 4.4, "mean_absolute_difference_in_changes_between_members_as_percent_of_their_mean_size": 27.8}}}]}